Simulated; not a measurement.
{"fragment": "SiF3", "formula": "SiF3", "face": "W(110)", "about": "Part of a network of reactions for the thermal atomic layer deposition of W on itself. The slab was cut from the crystal at rev-vdW-DF2's lattice (a = 3.172 Å), and is 6.7 Å thick, with its lowest 50% of atoms held. In rev-vdW-DF2's tests of this slab with Cl, CO and an adatom, a finer k-mesh than the energies' moved an energy of adsorption by up to 0.04 eV (2.1%), a wider cell (where the site was the same) by 0.010 eV (0.5%), and more held layers by 0.02 eV (0.8%), where the percentages are of those energies' mean size.", "method": "Plane-wave PAW DFT. rev-vdW-DF2 made the structures and vibrations, from starts that learned potentials proposed, and r²SCAN+rVV10, optB88-vdW and RPBE are single points on those structures. optB88-vdW is close kin to rev-vdW-DF2, so their agreement shows little, and RPBE has no dispersion, so it binds large fragments too weakly. A star marks what is adsorbed. Each fragment is alone in its cell on a clean face, where a film that grows is crowded and rough. Energies are electronic, with no zero-point energy unless they say so. The slab is W64, with its lowest 32 atoms held, in a cell of 1.14 nm² by 22.5 Å, with a dipole correction. Its k-mesh is 3×3 for structures and 3×3 for energies, which are extrapolated from a Gaussian smearing of 0.2 eV. Each energy had a search for lower electronic states. rev-vdW-DF2's also tested for a magnet, and the other methods have spin only where it found one. Free molecules and solids were relaxed in rev-vdW-DF2 too, in cells and meshes of their own, and each method has one cutoff for them and the slab. Atoms count as bonded within 1.22 times the sum of their covalent radii plus 0.1 Å, and hollows of different stacking aren't told apart. Wavenumbers are with the slab held still, so by the reduced mass the stretch of a bond to one of its atoms is too low, by up to about half where that atom is much the lighter.", "search": "The learned potential PET-MAD relaxed 112 starts, which were made by docking it at random sites. It then tried 64 changes to the lowest. Another learned potential relaxed 144 more starts. DFT relaxed 3 of the proposed structures.", "known_errors": ["Against 9 binding energies of H, O and small molecules on Ru, Rh and Ir, derived from measurements, the mean absolute error was 0.33 eV (29% of the mean size) in rev-vdW-DF2, 0.49 (43%) in r²SCAN+rVV10, 0.33 (29%) in optB88-vdW and 0.29 (25%) in RPBE. In rev-vdW-DF2, all of them were too strong. RPBE's error is mostly that of NH₃ and two alkanes, which it binds too weakly or not at all. In rev-vdW-DF2, 7 differences between them of over 0.2 eV (0.61 on average) were 25% off, and 100% had the right sign. So rev-vdW-DF2 missed our pass mark (0.2 eV and 25%, with differences under 50% off and 85% right in sign). Trends between faces are barely tested. No measured case had a halogen, a precursor or a large ligand, or was on Mo or a compound.", "A random 75 early fragments were searched again, about three times as hard and from another seed. In rev-vdW-DF2 that found a state over 0.1 eV lower (3% of a mean formation energy) in 6 of them, by at most 0.8 eV. The larger ones among them had had about 50 to 65 starts on PET-MAD, where later ones have 112."], "first_starts_that_became_something_else_on_PET-MAD": {"SiF2* + F*": 9, "SiF* + 2 F*": 1}, "formation_energy_eV": {"reaction": "3 HF(g) + SiH4(g) → SiF3* + 3.5 H2(g)", "rev-vdW-DF2": -5.04, "r²SCAN+rVV10": -5.52, "optB88-vdW": -5.19, "RPBE": -4.04, "range": "1.48 eV, 30% of their mean size (0.48 eV without RPBE)", "signs": "agree"}, "in_rev-vdW-DF2": {"bonded": "F to 1 W (×2); Si to 3 W", "bonds_to_the_slab_Å": {"F1–W(s)": [2.42], "Si2–W(s)": [2.49, 2.98, 2.98], "F4–W(s)": [2.42]}, "own_bonds_Å": {"F1–Si2": 1.68, "Si2–F3": 1.6, "Si2–F4": 1.68}, "bader_charge_e": -0.57, "bader_charges_e": {"F1": -0.86, "Si2": 1.99, "F3": -0.85, "F4": -0.86}, "work_function_eV": {"clean": 5.02, "with_it": 5.35}, "d_band_centre_of_the_bonded_atoms_when_clean_eV": 0.0, "largest_move_of_a_slab_atom_Å": 0.05, "wavenumbers_cm-1": "64 84 101 134 175 191 265 298 414 644 667 865", "poses_and_their_eV_above_it_on_the_structures_mesh": [["F to 1 W (×2); Si to 3 W", 0.0], ["F to 1 W (×2); Si to 3 W", 0.06]], "structure_Å": "F1 0.00 0.00 2.44; Si2 0.15 -1.66 2.26; F3 0.74 -2.09 3.68; F4 -1.47 -2.08 2.44; W(s) 0.11 0.33 0.05; W(s) -1.74 -2.29 0.05; W(s) 1.05 -2.30 0.03"}, "run_times": ["a search for a fragment's poses with the learned potential PET-MAD (68 atoms): 253 s on 16 vCPUs (AMD EPYC).", "relaxations with a learned potential, and not DFT (68 atoms): 15 s on one shared H100.", "rev-vdW-DF2 relaxation of a slab, 4 runs (64 to 68 atoms): 78 to 247 s each on 16 vCPUs (AMD EPYC, Intel Xeon).", "rev-vdW-DF2 single point on a slab, with a search for lower electronic states, 3 runs (64 to 68 atoms): 35 to 473 s each on 16 vCPUs (AMD EPYC).", "r²SCAN+rVV10 single point on a slab, with a search for lower electronic states, 2 runs (64 to 68 atoms): 118 to 196 s each on 16 vCPUs (AMD EPYC, Intel Xeon).", "optB88-vdW single point on a slab, with a search for lower electronic states, 2 runs (64 to 68 atoms): 58 to 75 s each on 16 vCPUs (AMD EPYC, Intel Xeon).", "RPBE single point on a slab, with a search for lower electronic states, 2 runs (64 to 68 atoms): 36 to 110 s each on 16 vCPUs (AMD EPYC, Intel Xeon).", "rev-vdW-DF2 force constants of an adsorbate by finite differences in the DFT code (68 atoms): 746 s on 16 vCPUs (Intel Xeon)."]}